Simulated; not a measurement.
{"formula": "Cu2MgSnSe4", "space_group": "I-4", "property": "elastic stiffness", "method": {"name": "r²SCAN, from the stresses under strains of about 1% with the atoms relaxed, at 0 K", "program": "dft", "known_error": "In our tests of r²SCAN on semiconductors and insulators without moments, the bulk modulus was typically 6% from the measured one (167 crystals), and the shear modulus 4%, mostly too high (57)."}, "notes": ["The constants are the independent ones, in Voigt's notation, with x along a and y in the plane of a and b.", "The first three moduli are a polycrystal's, as Hill's means of Reuss's and Voigt's bounds, and they give the sound speeds and the Debye temperature. The hydrostatic bulk modulus is a single crystal's, in the limit of zero pressure. The minimum conductivity is Cahill's estimate of what vibrations alone would carry in the same solid fully disordered, at high temperature, and isn't the crystal's.", "An elastically stable crystal can still have unstable vibrations.", "The values leave out spin–orbit coupling.", "The remaining notes are on the crystal's structure and ground state.", "r²SCAN puts Cu's and Ag's filled d levels too high, so such a compound's gap is typically 0.6 to 1.1 eV too narrow, and can close."], "values": {"bulk_modulus_GPa": 59.2, "shear_modulus_GPa": 22.6, "young_modulus_GPa": 60.2, "poisson_ratio": 0.33, "elastically_stable": true, "elastic_constants_GPa": {"C11": 76.9, "C12": 50.0, "C13": 50.2, "C33": 78.5, "C44": 32.0, "C66": 31.4, "C16": 1.2}, "density_g_per_cm3": 5.07, "hydrostatic_bulk_modulus_GPa": 59.2, "bulk_modulus_bounds_GPa": [59.2, 59.2], "shear_modulus_bounds_GPa": [20.7, 24.5], "universal_anisotropy_index": 0.92, "bulk_over_shear_modulus": 2.62, "young_moduli_along_x_y_z_GPa": [37.6, 37.6, 38.8], "linear_compressibilities_along_x_y_z_per_TPa": [5.75, 5.75, 5.38], "longitudinal_sound_speed_km_per_s": 4.2, "transverse_sound_speed_km_per_s": 2.11, "mean_sound_speed_km_per_s": 2.37, "debye_temperature_K": 245, "minimum_lattice_thermal_conductivity_W_per_m_K": 0.56}, "measured": ["Measured on Cu2MgSnSe4 (tetragonal, I-42m): density 5.188 g/cm³ (directly measured density).", "Measured on Cu2MgSnSe4 (tetragonal, I-42m): density 5.197 g/cm³ (polycrystal, calculated from X-ray cell)."], "structure": {"cell": {"a": 5.754, "c": 11.597}, "sites": [["Cu", "2a", 0, 0, 0], ["Cu", "2c", 0, 0.5, 0.25], ["Mg", "2b", 0, 0, 0.5], ["Sn", "2d", 0, 0.5, 0.75], ["Se", "8g", 0.2267, 0.25, 0.1239]], "relaxed_in": "r²SCAN", "starting_structure": "a calculated one from the Open Quantum Materials Database"}, "ground_state": {"method": "r²SCAN", "program": "dft", "energy_above_hull_meV_per_atom": 21, "magnetic_order": "none"}, "run_times": {"this_property": ["r²SCAN relaxation in a fixed cell for the elastic constants, 4 runs (8 atoms, 12×12×12 k-mesh, 5 steps): 4.7 to 7.6 min each on 16 vCPUs (AMD EPYC), summing to 25 min."]}}